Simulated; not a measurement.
{"formula": "La4Zr3O12", "space_group": "P1", "property": "Pockels effect", "method": {"name": "r²SCAN perturbation theory for χ⁽²⁾, the Raman tensors, the Born charges and the vibrations at Γ, in a clamped cell at 0 K and at low optical frequency", "program": "The DFT code, with our own scripts for combining those by Veithen, Gonze and Ghosez's formula", "known_error": "In our tests on ten bulk crystals with gaps over 1.5 eV in r²SCAN, a main entry was typically 16% from the measured one and 0.6 to 1.3 times it, but three or four times off against films of AlN and GaN, and other entries were rougher."}, "notes": ["r is in Voigt's notation, with x along a and y in the plane of a and b. Symmetry gives the entries that aren't listed, and all change sign in the inverted crystal.", "Each largest value is over all polarisations of the light and directions of the field. The field's sense, which isn't given, is the one that makes r positive, and its parts' signs follow that.", "A field E changes the refractive index n by −n³rE/2.", "The electrons' and the ions' parts are given for the six largest entries only.", "The remaining notes are on the crystal's structure and ground state.", "The gap in r²SCAN is typically 20 to 30% too narrow, by our tests."], "structure": {"cell": {"a": 6.622, "b": 6.635, "c": 6.638, "alpha": 98.03, "beta": 98.81, "gamma": 100.44}, "sites": [["La", "1a", 0, 0, 0], ["La", "1a", 0.0981, 0.2662, 0.5671], ["La", "1a", 0.4024, 0.788, 0.7201], ["La", "1a", 0.5629, 0.0938, 0.2636], ["Zr", "1a", 0.3245, 0.5352, 0.1561], ["Zr", "1a", 0.7177, 0.4068, 0.8758], ["Zr", "1a", 0.8445, 0.7008, 0.4631], ["O", "1a", 0.023, 0.3791, 0.9584], ["O", "1a", 0.1016, 0.9446, 0.6737], ["O", "1a", 0.1052, 0.5824, 0.4159], ["O", "1a", 0.275, 0.2513, 0.2676], ["O", "1a", 0.2855, 0.81, 0.0546], ["O", "1a", 0.3974, 0.4544, 0.8392], ["O", "1a", 0.5244, 0.7588, 0.4076], ["O", "1a", 0.6384, 0.0971, 0.9184], ["O", "1a", 0.663, 0.4872, 0.1846], ["O", "1a", 0.7522, 0.3183, 0.5696], ["O", "1a", 0.7701, 0.6994, 0.7692], ["O", "1a", 0.8801, 0.9529, 0.3097]], "relaxed_in": "r²SCAN", "starting_structure": "a guess, made by putting other elements into another crystal's structure, and relaxing or resizing it with learned potentials"}, "values": {"largest_r_pm_per_V": 8.05, "largest_n3r_pm_per_V": 74.5, "largest_n3r_over_the_permittivity_along_the_field_pm_per_V": 2.66, "of_the_largest_r": {"light_polarised": "at θ = 77° from z and φ = −156° from x", "field": "at θ = 54° from z and φ = −158° from x", "electrons_part_pm_per_V": 0.41, "ions_part_pm_per_V": 7.64, "clamped_permittivity_along_the_field": 28.3, "vibrations_that_give_most": [{"frequency_cm-1": 68, "part_pm_per_V": 2.91, "kinetic_energy": "40% on O, 32% on Zr and 28% on La"}, {"frequency_cm-1": 88, "part_pm_per_V": 1.21, "kinetic_energy": "55% on Zr, 33% on La and 13% on O"}]}, "of_the_largest_n3r_over_the_permittivity": {"light_polarised": "at θ = 75° from z and φ = −158° from x", "field": "at θ = 60° from z and φ = −167° from x", "refractive_index": 2.101, "r_pm_per_V": 7.94, "electrons_part_pm_per_V": 0.42, "ions_part_pm_per_V": 7.52, "clamped_permittivity_along_the_field": 27.7, "vibrations_that_give_most": [{"frequency_cm-1": 68, "part_pm_per_V": 2.51, "kinetic_energy": "40% on O, 32% on Zr and 28% on La"}, {"frequency_cm-1": 88, "part_pm_per_V": 1.4, "kinetic_energy": "55% on Zr, 33% on La and 13% on O"}]}, "r_pm_per_V": {"r11": 5.18, "r13": -3.86, "r23": -3.13, "r21": 2.3, "r12": 2.09, "r31": 1.93, "r22": 1.73, "r61": 1.42, "r51": -1.27, "r63": -1.15, "r53": 1.03, "r52": -0.78, "r43": -0.61, "r33": -0.37, "r62": 0.34, "r42": 0.2, "r32": -0.16, "r41": 0.02}, "electrons_parts_pm_per_V": {"r11": 0.31, "r13": -0.13, "r23": 0.0, "r21": 0.11, "r12": 0.08, "r31": -0.02}, "ions_parts_pm_per_V": {"r11": 4.87, "r13": -3.73, "r23": -3.13, "r21": 2.19, "r12": 2.01, "r31": 1.95}, "refractive_indices_for_light_polarised": {"at θ = 61° from z and φ = 52° from x": 2.081, "at θ = 44° from z and φ = 178° from x": 2.112, "at θ = 60° from z and φ = −56° from x": 2.127}}, "ground_state": {"method": "r²SCAN", "program": "dft", "energy_above_hull_meV_per_atom": 65, "magnetic_order": "none"}, "notes_on_the_results": {"notes": ["The electrons' response keeps r²SCAN's own gap, which is about 4.4 eV on its k-mesh, though a mesh can miss the band edges. The cell is clamped, as above its acoustic resonances, so the part that a piezoelectric strain adds is left out.", "The product n³r is largest for about the same light and field as r.", "The remaining notes are on the crystal's structure and ground state.", "Another structure of this formula, one built by analogy with a form of Y₄Zr₃O₁₂, in space group P-1, lies 24 meV per atom below the crystal."]}, "run_times": {"this_property": ["r²SCAN DFPT Raman tensors and χ⁽²⁾ with their ground state (19 atoms, 3×3×3 k-mesh, further k-points of its own for the field's response): 75 s on 16 vCPUs (AMD EPYC).", "r²SCAN DFPT Γ-point phonons, permittivity and Born charges with their ground state (19 atoms, 36 k-points, further k-points of its own for the field's response): 81 s on 16 vCPUs (AMD EPYC).", "Together these used 42 vCPU-minutes."]}}